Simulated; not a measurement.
{"formula": "HfSiO4", "space_group": "I4_1/amd", "property": "a dopant's or impurity's charge states, levels and formation energy", "of": {"defect": "Y on Si's site"}, "series": ["Guests on Si's site in HfSiO4 (I4_1/amd)", "Y on Si's site in different crystals"], "results": {"r²SCAN": {"method": {"name": "r²SCAN supercell at one k-point, searched from several starting structures in PBEsol, with more supplied afterwards, corrected for its size, and set against HSE06's band edges, with the energies of the states that are stable or nearly so from a larger supercell of 252 atoms", "program": "VASP 6.6.1 for the supercells and the alignment of the band edges, and our DFT code for the host's permittivities, gap in HSE06 and competing phases, with our own scripts for the search, the relaxations and the size correction", "known_error": "As it's run here, 23 levels of single acceptors were 0.20 eV from measured ones on average, or 48% of their mean depth, and mostly too deep. It gave no value for 1 more, which may be the harder ones. The tests of the method as it's run here weren't blind: the calculation, and our rules for which values count, were refined after results on those cases had been seen, though nothing was fitted to them. With earlier builds and no larger supercell, a blind test missed our pass mark on 15 acceptors, whose depths were 0.20 eV from measured ones on average (75% of the mean depth), and mostly too large. Localised holes have come out as much as 0.8 eV too deep, which for Zn in Ga₂O₃ was 108% of the measured depth. Formation energies were checked only for 8 interstitial 3d metals in Si, and were 0.43 eV (16%) from measured ones on average, and mostly too low.", "formation_energies": "They are VASP's, all raised by 0.19 eV, which is our DFT code's difference from it on single points at a charge of −1, each with its own elements. That is because VASP's PAW files here are lighter."}, "values": {"host_band_gap_in_HSE06_eV": 7.25, "stable_charges": null, "transition_levels": [{"charges": "+2/+1", "above_valence_band_eV": null, "below_conduction_band_eV": null}, {"charges": "+1/0", "above_valence_band_eV": null, "below_conduction_band_eV": null}, {"charges": "0/-1", "rests_on": "the carrier's orbital in the distorted cell without it, which avoids self-interaction", "above_valence_band_eV": 2.22, "below_conduction_band_eV": 5.03, "kind": "hole localised at the defect"}], "formation_energy_with_fermi_level_at_valence_band_top_eV": {"+2": 3.23, "+1": null, "0": 5.54, "-1": 7.75}, "formation_energy_with_fermi_level_in_mid_gap_eV": 4.13, "growth_for_these_energies": {"favours_the_defect": "most", "chemical_potentials_from_elements_at_0_K_eV": {"Y": -8.34, "Si": -7.1}, "in_equilibrium_with": ["O₂ gas at 1000 K and 1 bar", "solid Y₂Si₂O₇ from the Materials Project", "solid HfO₂ from the Materials Project"]}, "unpaired_electrons": {"+2": 1, "+1": 0, "0": 1, "-1": 0}, "capture_of_a_carrier": {"charge_before": 0, "captures": "electron", "zero_phonon_line_eV": 5.03, "relaxation_energy_eV": 1.43, "mean_phonon_energy_meV": 87, "huang_rhys_factor": 16.4, "classical_barrier_to_nonradiative_capture_eV": 2.25, "emission_peak_if_radiative_eV": 3.59, "emission_width_at_300_K_eV": 0.86}}, "bader_charges": {"method": "Bader's partition of r²SCAN's density in our DFT code, on VASP's structures and spins, in units of e. They are usually much smaller than formal charges.", "by_the_cell's_charge": {"+3": {"guest": 2.16, "atom_that_it_replaces": 3.32, "nearest_neighbours": [{"element": "O", "count": 5, "mean_charge": -1.4, "in_the_perfect_crystal": -1.53}]}, "+2": {"guest": 2.17, "atom_that_it_replaces": 3.32, "nearest_neighbours": [{"element": "O", "count": 6, "mean_charge": -1.26, "in_the_perfect_crystal": -1.53}]}, "−1": {"guest": 2.15, "atom_that_it_replaces": 3.32, "nearest_neighbours": [{"element": "O", "count": 4, "mean_charge": -1.32, "in_the_perfect_crystal": -1.53}]}}}, "second_code": {"method": "Our DFT code repeated the stable states in r²SCAN as single points on VASP's structures and spins, with its own PAW files and its own energies of the elements. It then searched each for a lower electronic state, with the spin free and the atoms held. The structures, the band edges, any change in a larger supercell and any hydrogen-like estimate are taken from the first calculation, so those aren't checked. For a localised carrier only the closed shell at its structure was repeated, since its energy is taken from that.", "levels_above_valence_band": {"(0/−1)": {"VASP_eV": 2.22, "dft_eV": 2.21, "difference_as_percent_of_the_gap": -0.1}}, "formation_energy_from_the_elements_in_mid_gap": {"VASP_eV": 2.71, "dft_eV": 2.9, "difference_as_percent": 7.0}, "search_by_charge": {"+3": "It found no state more than 0.05 eV lower.", "+2": "It found no state more than 0.05 eV lower.", "−1": "It found no state more than 0.05 eV lower."}}}, "HSE06": {"method": {"name": "HSE06 supercell at one k-point, with the atoms relaxed from where r²SCAN left them after a search in PBEsol, and also from where the other hybrid did, and from the structures that were supplied afterwards, and corrected for its size, with r²SCAN's changes of energy in a larger supercell of 252 atoms", "program": "Our DFT code, after the semilocal runs in VASP 6.6.1, with our own scripts for the search, the relaxations and the size correction", "known_error": "As it's run here, 22 levels of single acceptors were 0.12 eV from measured ones on average, or 29% of their mean depth. It gave no value for 2 more, which may be the harder ones. The tests of the method as it's run here weren't blind: the calculation, and our rules for which values count, were refined after results on those cases had been seen, though nothing was fitted to them. It usually binds a localised hole less deeply than the study in r²SCAN does."}, "values": {"host_band_gap_eV": 7.25, "stable_charges": null, "transition_levels": [{"charges": "+2/+1", "above_valence_band_eV": null, "below_conduction_band_eV": null}, {"charges": "+1/0", "above_valence_band_eV": null, "below_conduction_band_eV": null}, {"charges": "0/-1", "above_valence_band_eV": 1.71, "below_conduction_band_eV": 5.54}], "capture_of_a_carrier": {"charge_before": 0, "captures": "electron", "zero_phonon_line_eV": 5.54, "relaxation_energy_eV": 1.65, "mean_phonon_energy_meV": 89, "huang_rhys_factor": null, "classical_barrier_to_nonradiative_capture_eV": 2.28, "emission_peak_if_radiative_eV": 3.88, "emission_width_at_300_K_eV": 0.93}}}, "DD-RSH-CAM": {"method": {"name": "DD-RSH-CAM supercell at one k-point, with the atoms relaxed from where r²SCAN left them after a search in PBEsol, and also from where the other hybrid did, and from the structures that were supplied afterwards, and corrected for its size, with r²SCAN's changes of energy in a larger supercell of 252 atoms", "program": "Our DFT code, after the semilocal runs in VASP 6.6.1, with our own scripts for the search, the relaxations and the size correction", "known_error": "As it's run here, 20 levels of single acceptors were 0.53 eV from measured ones on average, or 122% of their mean depth, and mostly too deep. We count that as a miss. It gave no value for 4 more, which may be the harder ones. The tests of the method as it's run here weren't blind: the calculation, and our rules for which values count, were refined after results on those cases had been seen, though nothing was fitted to them. Localised holes have come out over 1 eV too deep, which for Li in MgO is over 150% of the measured depth."}, "values": {"host_band_gap_eV": 8.89, "stable_charges": null, "transition_levels": [{"charges": "+2/0", "above_valence_band_eV": null, "below_conduction_band_eV": null}, {"charges": "0/-1", "above_valence_band_eV": 2.67, "below_conduction_band_eV": 6.22}], "capture_of_a_carrier": {"charge_before": 0, "captures": "electron", "zero_phonon_line_eV": 6.22, "relaxation_energy_eV": 1.8, "mean_phonon_energy_meV": 87, "huang_rhys_factor": null, "classical_barrier_to_nonradiative_capture_eV": 2.71, "emission_peak_if_radiative_eV": 4.42, "emission_width_at_300_K_eV": 0.97}}}}, "agreement": "This defect has no settled list of stable charges in r²SCAN, HSE06 or DD-RSH-CAM, so the functionals aren't compared on those, or on whether it has donor or acceptor levels. The one level that can be compared is (0/−1): r²SCAN, HSE06 and DD-RSH-CAM put it 31%, 24% and 30% of the way up their gaps, and differ by 7% of the gap. Levels that aren't settled in r²SCAN, HSE06 and DD-RSH-CAM are left out of this comparison, and may differ more. These results aren't independent: they share the structures that were supplied, the hybrids otherwise start from r²SCAN's structures and spins, or from each other's, and try no other charge, and r²SCAN takes HSE06's band edges.", "formation_energy_from_the_elements_in_mid_gap": {"about": "The guest comes from its element at 0 K, and any atom that it replaces returns to its own, so no compound limits their chemical potentials. The Fermi level is in the middle of HSE06's gap, and each method has its own lowest charge there. The elements have r²SCAN's structures and magnetic orders in each method, but for weak moments and moves worth under 0.05 eV, and any change that r²SCAN found in a larger supercell is added in each. Unless it's noted otherwise, the r²SCAN and rev-vdW-DF2 values are VASP's, shifted by our DFT code's difference from it on single points in r²SCAN. The HSE06 value comes from the same code and supercells as its levels, with no dispersion forces. The rev-vdW-DF2 value comes from single points in VASP on r²SCAN's structures and spins, at each charge within 0.5 eV of the lowest in r²SCAN. HSE06's and rev-vdW-DF2's formation energies haven't been checked against measurements. HSE06's value rests on elemental Y, and a hybrid is poorly suited to a metal with partly filled d bands.", "r²SCAN": {"program": "VASP, shifted towards our DFT code", "charge": -1, "energy_eV": 2.9}, "HSE06": {"program": "our DFT code", "charge": -1, "energy_eV": 2.87, "by_charge_with_fermi_level_at_valence_band_top_eV": {"0": 4.79, "−1": 6.49}}, "rev-vdW-DF2": {"program": "VASP, shifted towards our DFT code", "charge": -1, "energy_eV": 2.93}, "agreement": {"on_the_sign": "they agree", "spread_eV": 0.06, "spread_as_percent_of_the_mean_size": 2}}, "explaining_quantities": {"about": "These are for the first supercell, and the charges that came out stable, except those whose energy is only an estimate. Each functional relaxes from the last one's structure, and stops once it's predicted to gain under 8 meV more (16 in r²SCAN, after its first step), so distances may be a few hundredths of an Å off its own minimum, or still the last one's. One k-point can split bonds that should be equal, by as much as 6% for a soft centre in a narrow gap, and so a splitting of that size doesn't show a real distortion. A guest's move off its site may be false too. Orbitals are Kohn–Sham ones at the supercell's one k-point, which misses the band edges, and count from that functional's own valence-band top with no correction for the cell's charge, so they aren't transition levels. The nearest atoms needn't all be bonded.", "host_band_edges_on_r²SCAN's_structure_with_the_mean_potentials_aligned": {"r²SCAN": {"valence_band_top_eV": 0.0, "conduction_band_bottom_eV": 5.95}, "HSE06": {"valence_band_top_eV": -0.82, "conduction_band_bottom_eV": 6.43}}, "host_static_permittivity_in_r²SCAN_principal_values": [11.6, 11.6, 11.6], "r²SCAN": {"moments_and_shares": "within VASP's atomic spheres", "nearest_atoms_of_the_replaced_atom_Å": {"O": [1.63, 1.63, 1.63, 1.63]}, "by_charge": {"+3": {"is_settled": false, "nearest_atoms_Å": {"O": [2.03, 2.06, 2.23, 2.25, 2.42, 2.52]}, "guest_off_its_site_Å": 1.53, "largest_move_of_a_host_atom_Å": 1.26, "the_cell's_moment_μB": 2, "moment_on_the_guest_μB": -0.02, "highest_filled_orbital": {"eV": 0.01, "percent_on_the_guest": 6}, "lowest_empty_orbital": {"eV": 0.56, "percent_on_the_guest": 1}}, "+2": {"is_settled": false, "nearest_atoms_Å": {"O": [2.03, 2.04, 2.3, 2.3, 2.39, 2.47]}, "guest_off_its_site_Å": 1.35, "largest_move_of_a_host_atom_Å": 1.22, "the_cell's_moment_μB": 1, "moment_on_the_guest_μB": -0.01, "highest_filled_orbital": {"eV": 0.35, "percent_on_the_guest": 5}, "lowest_empty_orbital": {"eV": 1.82, "percent_on_the_guest": 1}}, "0": {"is_settled": false, "nearest_atoms_Å": {"O": [2.02, 2.03, 2.09, 2.11]}, "guest_off_its_site_Å": 0.56, "largest_move_of_a_host_atom_Å": 0.86, "percent_of_the_trapped_carrier_on_the_guest": 11}, "-1": {"is_settled": false, "nearest_atoms_Å": {"O": [2.03, 2.03, 2.05, 2.08]}, "guest_off_its_site_Å": 0.48, "largest_move_of_a_host_atom_Å": 0.76, "the_cell's_moment_μB": 0, "highest_filled_orbital": {"eV": 0.67, "percent_on_the_guest": 9}, "lowest_empty_orbital": {"eV": 5.89, "percent_on_the_guest": 3}}}}, "HSE06": {"moments_and_shares": "Hirshfeld's and Voronoi's, in our DFT code", "nearest_atoms_of_the_replaced_atom_Å": {"O": [1.62, 1.62, 1.62, 1.62]}, "by_charge": {"+3": {"is_settled": false, "nearest_atoms_Å": {"O": [2.03, 2.03, 2.21, 2.22]}, "guest_off_its_site_Å": 1.59, "largest_move_of_a_host_atom_Å": 0.97, "the_cell's_moment_μB": 2, "moment_on_the_guest_μB": 0.01, "highest_filled_orbital": {"eV": 0.12, "percent_on_the_guest": 3}, "lowest_empty_orbital": {"eV": 2.3, "percent_on_the_guest": 1}}, "+2": {"is_settled": false, "nearest_atoms_Å": {"O": [2.02, 2.04, 2.29, 2.29, 2.39, 2.47]}, "guest_off_its_site_Å": 1.35, "largest_move_of_a_host_atom_Å": 1.25, "the_cell's_moment_μB": 1, "moment_on_the_guest_μB": 0.01, "highest_filled_orbital": {"eV": 0.43, "percent_on_the_guest": 2}, "lowest_empty_orbital": {"eV": 3.56, "percent_on_the_guest": 1}}, "+1": {"is_settled": false, "nearest_atoms_Å": {"O": [2.01, 2.05, 2.1, 2.36]}, "guest_off_its_site_Å": 0.66, "largest_move_of_a_host_atom_Å": 1.27, "the_cell's_moment_μB": 0, "highest_filled_orbital": {"eV": 0.16, "percent_on_the_guest": 0}, "lowest_empty_orbital": {"eV": 5.43, "percent_on_the_guest": 8}}, "0": {"is_settled": false, "nearest_atoms_Å": {"O": [2.02, 2.02, 2.09, 2.09]}, "guest_off_its_site_Å": 0.55, "largest_move_of_a_host_atom_Å": 0.87, "the_cell's_moment_μB": 1, "moment_on_the_guest_μB": 0.04, "highest_filled_orbital": {"eV": 0.14, "percent_on_the_guest": 0}, "lowest_empty_orbital": {"eV": 3.03, "percent_on_the_guest": 4}}, "-1": {"is_settled": false, "nearest_atoms_Å": {"O": [1.99, 1.99, 1.99, 1.99]}, "guest_off_its_site_Å": 0.01, "largest_move_of_a_host_atom_Å": 0.41, "the_cell's_moment_μB": 0, "highest_filled_orbital": {"eV": 0.15, "percent_on_the_guest": 3}, "lowest_empty_orbital": {"eV": 7.25, "percent_on_the_guest": 1}}}}, "DD-RSH-CAM": {"moments_and_shares": "Hirshfeld's and Voronoi's, in our DFT code", "nearest_atoms_of_the_replaced_atom_Å": {"O": [1.61, 1.61, 1.61, 1.61]}, "by_charge": {"+3": {"is_settled": false, "nearest_atoms_Å": {"O": [2.0, 2.15, 2.21, 2.26, 2.38, 2.38]}, "guest_off_its_site_Å": 1.45, "largest_move_of_a_host_atom_Å": 1.31, "the_cell's_moment_μB": 2, "moment_on_the_guest_μB": 0.02, "highest_filled_orbital": {"eV": 0.15, "percent_on_the_guest": 1}, "lowest_empty_orbital": {"eV": 4.72, "percent_on_the_guest": 4}}, "+2": {"is_settled": false, "nearest_atoms_Å": {"O": [2.01, 2.02, 2.27, 2.27, 2.38, 2.47]}, "guest_off_its_site_Å": 1.35, "largest_move_of_a_host_atom_Å": 1.32, "the_cell's_moment_μB": 1, "moment_on_the_guest_μB": 0.0, "highest_filled_orbital": {"eV": 0.45, "percent_on_the_guest": 2}, "lowest_empty_orbital": {"eV": 5.89, "percent_on_the_guest": 1}}, "0": {"is_settled": false, "nearest_atoms_Å": {"O": [2.01, 2.01, 2.08, 2.09]}, "guest_off_its_site_Å": 0.52, "largest_move_of_a_host_atom_Å": 0.86, "the_cell's_moment_μB": 1, "moment_on_the_guest_μB": 0.03, "highest_filled_orbital": {"eV": 0.15, "percent_on_the_guest": 0}, "lowest_empty_orbital": {"eV": 5.07, "percent_on_the_guest": 4}}, "-1": {"is_settled": false, "nearest_atoms_Å": {"O": [1.99, 2.0, 1.99, 2.0]}, "guest_off_its_site_Å": 0.01, "largest_move_of_a_host_atom_Å": 0.42, "the_cell's_moment_μB": 0, "highest_filled_orbital": {"eV": 0.14, "percent_on_the_guest": 2}, "lowest_empty_orbital": {"eV": 8.89, "percent_on_the_guest": 1}}}}}, "structure": {"host": {"relaxed_in": "r²SCAN", "relaxed_by": "our DFT code", "origin_choice": 2, "cell": {"a": 6.581, "c": 5.971}, "sites": [["Hf", "4a", 0, 0.75, 0.125], ["Si", "4b", 0, 0.25, 0.375], ["O", "16h", 0, 0.0654, 0.1948]], "starting_structure": "a measured one from the Crystallography Open Database"}, "defect_in_r²SCAN": {"supercell_vectors_Å": [[6.581, -6.581, 5.971], [6.581, 6.581, 5.971], [-6.581, -6.581, 5.971]], "the_16_nearest_atoms_from_the_guest_by_charge_Å": {"+3, not settled": [["O", 0.2, -1.29, 1.55], ["O", -1.6, 0.38, -1.25], ["O", 2.21, 0.17, -0.23], ["O", 0.05, 2.18, 0.53], ["O", 0.78, -0.96, -2.08], ["O", -1.95, -1.58, 0.17], ["O", -1.36, -2.16, -0.82], ["Si", 2.24, -1.08, -1.31], ["O", -1.18, 0.91, 2.51], ["O", 0.89, 2.2, -1.73], ["Si", -1.19, 2.28, 1.63], ["Hf", -1.27, 2.45, -1.46], ["Hf", 2.27, -1.13, 1.83], ["O", 2.14, 1.02, 2.06], ["O", 2.24, -2.26, -0.22], ["Hf", 2.25, 2.35, 0.16]], "+2, not settled": [["O", 0.46, -1.34, 1.45], ["O", -1.39, 0.43, -1.43], ["O", 0.22, 2.26, 0.38], ["O", 2.27, 0.22, -0.34], ["O", -1.66, -1.72, -0.17], ["O", 0.83, -0.99, -2.1], ["O", -2.13, -1.19, 0.98], ["O", -0.93, 0.99, 2.36], ["Si", 2.32, -1.03, -1.43], ["Si", -1.01, 2.36, 1.48], ["Hf", -1.07, 2.45, -1.65], ["O", 1.08, 2.29, -1.88], ["Hf", 2.45, -1.06, 1.69], ["O", 2.33, 1.08, 1.93], ["O", -2.21, 2.42, 0.41], ["Hf", -0.8, -1.04, 3.05]], "0, not settled": [["O", -0.69, -1.3, -1.39], ["O", -0.65, 1.34, -1.38], ["O", 1.03, 0.03, 1.82], ["O", -1.7, 0.02, 1.24], ["O", 2.62, -1.16, -0.43], ["O", 2.63, 1.21, -0.43], ["O", 1.49, 0.02, -2.59], ["Hf", -0.62, 0.02, -3.07], ["Si", 2.73, 0.03, -1.55], ["Hf", -0.67, 0.03, 3.09], ["O", 0.65, -3.11, 0.4], ["O", 0.66, 3.18, 0.4], ["Hf", 3.0, 0.03, 1.43], ["O", -0.6, -2.06, 2.59], ["O", -0.6, 2.11, 2.59], ["Si", -0.57, -3.24, 1.46]], "-1, not settled": [["O", -0.62, -1.32, -1.41], ["O", -0.58, 1.36, -1.4], ["O", 1.08, 0.03, 1.74], ["O", -1.65, 0.03, 1.26], ["O", 2.71, -1.17, -0.43], ["O", 2.72, 1.22, -0.43], ["O", 1.57, 0.02, -2.58], ["Hf", -0.54, 0.03, -3.08], ["Hf", -0.49, 0.03, 3.12], ["Si", 2.81, 0.03, -1.53], ["O", 0.73, -3.13, 0.4], ["O", 0.74, 3.2, 0.41], ["Hf", 3.0, 0.03, 1.46], ["O", -0.51, -2.06, 2.6], ["O", -0.5, 2.12, 2.6], ["Si", -0.49, -3.24, 1.48]]}}}, "notes": {"on all the methods": ["Charges from +3 to −1 were calculated, in a supercell of 96 atoms whose images lie 11.1 Å apart. There, at one mean-value k-point, away from Γ, VASP relaxed 77 defect structures with PBEsol, and then, with r²SCAN, the best at each charge that the defect held. A relaxation stops, often at its first step in the second functional, once it is predicted to gain under 4 meV more in the first or 8 meV in the second (16 after its first step), and that gain is counted. One that runs out of steps may have up to 50 meV left. The size correction (after Kumagai and Oba) uses a static permittivity of 11.6. Of the structures in PBEsol, 52 began from random distortions, at charges of +3, +2, +1, 0 and −1, and one of these came to no usable end. Where PBEsol left other forms near the best there, the lowest few were relaxed in r²SCAN too. Last, five in PBEsol began from the best structure of a nearby charge. That stage found no clearly lower state that is counted. Since the first supercell's size can decide between close structures, two more of them, at a charge of −1, were relaxed in r²SCAN in a larger one too. No clearly lower state came of that. After all that, one more structure was supplied, since other runs of ours suggested a lower state or a further stable charge. At +3 there was one that we had reached by relaxations, at this charge or others, from a structure that our searches by DFT had found for another guest in this crystal. That one was relaxed in r²SCAN in the first supercell and, if it was sound there, in the larger one, which decides. That lowered r²SCAN's own state by 0.21 eV at +3.", "At a charge of +1 at least one starting structure didn't settle, or moved atoms too far out for this cell, and is left out.", "Only the nearest neighbours are listed, so longer bonds may be left out.", "Every value leaves out spin–orbit coupling, which in r²SCAN hardly changes the host's gap.", "The host was relaxed with its symmetry kept. On a coarser k-mesh that both codes took, VASP's gap with the supercell's PAW files differs from our DFT code's in HSE06 by −0.108 eV (−1.5%), and in DD-RSH-CAM by −0.195 eV (−2.2%). The conduction-band bottom is set by our DFT code's gap, so depths below it from VASP's cells would change by as much against VASP's own.", "DD-RSH-CAM's share of exact exchange comes from the electronic permittivity in r²SCAN, and wasn't made self-consistent. Fitted to the screening in the random-phase approximation on r²SCAN's bands, its inverse range is 1.49 Å⁻¹.", "The search can still miss a lower structure. In 91 settled defects of a random sample, twelve further random starting structures at each charge that they held lowered the least energy at some Fermi level by over 0.1 eV in 11, in r²SCAN's first supercell. The median of those falls was 0.4 eV (17% of the gap), and the largest 1.9 eV. Counting unstable charges too, 27 of 424 states fell by over 0.1 eV. This record's values include no such further random structures.", "To scale any error here, 0.1 eV is 1.4% of this crystal's gap in HSE06. The tests and other runs of ours that the methods' notes cite mostly used earlier builds of the programs."], "on r²SCAN": ["Aligned by the mean electrostatic potential, HSE06's valence-band top lies 0.82 eV below r²SCAN's, and its conduction-band bottom 0.48 eV above r²SCAN's, whose gap is 5.95 eV with the supercell's settings. Unless it is said below, a deep level stays put while those edges move, so its depth changes by that edge's shift.", "With r²SCAN, VASP also relaxed the states that are stable or nearly so in a larger supercell, of 252 atoms whose images lie 14.5 Å apart, and corrected them likewise. That changed their energies by −0.22 eV at +3, −0.17 eV at +2, +0.17 eV at +1, +0.05 eV at 0 with the hole trapped and +0.01 eV at −1. The results include those changes, while the structures and the relaxation that follows a capture are the first cell's. Any other charge takes the change of the nearest one that was repeated without a trapped carrier. Counting from the valence-band top, the first cell alone gave (+3/+2) at 0.49 eV; (+2/+1) at 0.98 eV; (+1/0) unsettled at 1.10 eV; (0/−1) at 2.26 eV. Not all of that is settled.", "The charges' crossing (+2/−1) lies 1.51 eV above the valence-band top. At the level (0/−1) the hole is localised on a pair of O that were 2.34 Å apart. Its energy is taken from the orbital that it empties, in the distorted cell with that orbital filled, since r²SCAN would spread it out, and moves with the valence-band top from r²SCAN to HSE06.", "At a charge of −1, it has 4 O at 2.03 to 2.08 Å, where Si had 4 O at 1.62 Å, and lies 0.5 Å off the site, and 2 O atoms have moved 0.7 to 0.8 Å away from the defect's site. At a charge of +2, with one unpaired electron and 86% of the atoms' spin on two O, it has 6 O at 2.03 to 2.47 Å, where Si had 4 O at 1.62 Å (of which 1 O is now 2.63 Å away), and lies 1.4 Å off the site, and one O atom has moved 1.2 Å off its site, and two O have formed a bond of 1.35 Å. At a charge of +3, with two unpaired electrons and 82% of the atoms' spin on three O, it has 5 O at 2.03 to 2.42 Å, where Si had 4 O at 1.62 Å (of which 2 O are now 2.52 to 2.68 Å away), and lies 1.5 Å off the site, and one O atom has moved 1.3 Å off its site, and two O have formed a bond of 1.29 Å. At a charge of 0 the defect has the localised hole. It is shared by two O, which close from 2.34 to 2.03 Å and hold 48% and 30% of its orbital.", "At a charge of +1 it or the atoms near it can rearrange, but the best such structure that was found misses being stable by 0.17 eV where it comes nearest: it has 4 O at 2.02 to 2.34 Å, where Si had 4 O at 1.62 Å, and lies 0.7 Å off the site, and one O atom has moved 1.2 Å away from the defect's site, and two O have formed a bond of 1.49 Å.", "At a charge of 0 the defect can capture an electron from the conduction-band bottom, which frees 5.03 eV. The atoms then move, by 2.5 amu^½ Å in mass-weighted distance, and give 1.43 eV to phonons, so the emission peaks at 3.59 eV. Of that relaxation, 0.35 eV is the correction for the cell's size, mostly for the ions' polarisation beyond it. The motion and its forces are only those within the cell. By the forces that set off that motion, the phonons' mean energy is 87 meV, and so the Huang–Rhys factor is 16. That makes the band 0.83 eV wide at half its height in the cold, and 0.86 eV at 300 K. The two states' parabolas cross 2.3 eV up, which is the classical barrier to capture without light. Any error in HSE06's gap passes into these energies. Stiff modes rule the phonons' mean energy, so the Huang–Rhys factor is a lower bound. The electron is taken from its band's edge, though by this method it first traps itself in this crystal, by 0.55 eV, which would lower the zero-phonon line by as much. In our tests of an earlier version of this method in GaN, emission peaks were 0.15 to 0.9 eV too low, or 4 to 26% of its gap.", "At a charge of +3 the last hole lies on the host, is repelled by the defect, and is bound by less than the valence-band top moves from r²SCAN to HSE06, so that charge isn't counted. The closed shell at a charge of +1 came out unstable beside a stable open one, from whose structure it may not have been started. So a lower form or spin of it may have been missed, and its energy and levels aren't settled. By this method a hole also traps itself in the perfect crystal, by 0.36 eV, so no more than the rest of its depth binds it to the defect. Whether a charge more positive than +2 is stable isn't known, since that turns on an energy that this method can't give.", "These numbers aren't settled, and are only for information. The charges that came out stable are +3, +2, 0 and −1. With the Fermi level at the valence-band top, the formation energy came out at 2.69 eV at a charge of +3 and 4.55 eV at +1. Counted from the valence-band top, the runs put the level (+3/+2) at 0.54 eV and the level (+2/0) at 1.15 eV.", "O₂ is taken as no richer than at 1000 K and 1 bar, and all else is at 0 K.", "The supercell's shape and volume were held, and the strain around this Y reaches its images, so the formation energies may be too high or too low.", "Where Y has a partly filled d shell, its levels are less sure, since r²SCAN misplaces such a shell. HSE06 often makes so wide a gap too narrow, by a few tenths of an eV or, in the widest, by over 2 eV, so levels may lie further from one edge or both than is given, and one just inside the true gap may be missed. The edges' error also passes into the formation energies of charged states, and of those with a shallow or localised carrier.", "At a charge of +2, some of the holes are in a bond between the host's own O atoms. In r²SCAN the lowest such bond that we found in the perfect crystal, calculated likewise, has its own level (+2/0) 0.18 eV below the valence-band top.", "The chemical potentials rest on energies at 0 K in r²SCAN, by our DFT code, of the elements, the host and any competing phases, each relaxed within its symmetry and searched for lower magnetic states in small cells. Those phases were picked from lists of known and predicted crystals by earlier calculations and learned potentials' estimates, so one may have been missed. Unmeasured cells that seem to be only the host with a little of the guest weren't counted.", "Between the charges +3 and +2 this Y's Bader charge changes by only 0.01 e, so the carriers that make that difference probably lie mostly on the host's atoms.", "Between the charges +2 and −1 this Y's Bader charge changes by only 0.02 e, so the carriers that make that difference probably lie mostly on the host's atoms."], "on HSE06": ["Our DFT code then relaxed the perfect cell and eight of the defect's structures in HSE06, on the same lattice. The perfect cell's atoms moved by up to 0.01 Å, which gained 0.07 eV, and the defect's structures were given the same moves beforehand. The valence-band top and the gap of 7.24 eV are HSE06's by our DFT code for the crystal's own cell, whose atoms were relaxed likewise, but on a k-mesh and with its symmetry kept. That hardly changed the gap.", "The study in r²SCAN has these doubts. At a charge of +3 the last hole lies on the host, is repelled by the defect, and is bound by less than the valence-band top moves from r²SCAN to HSE06, so that charge isn't counted. The closed shell at a charge of +1 came out unstable beside a stable open one, from whose structure it may not have been started. So a lower form or spin of it may have been missed, and its energy and levels aren't settled. By this method a hole also traps itself in the perfect crystal, by 0.36 eV, so no more than the rest of its depth binds it to the defect. Whether a charge more positive than +2 is stable isn't known, since that turns on an energy that this method can't give. The hybrid started only from what was supplied, and from that study's structures and what those became in the other hybrid, so a level beside a charge of +1 isn't settled here either.", "A charge of +3 isn't counted, since in r²SCAN the last carrier at +3 lies on the host, and is repelled by the defect.", "At each structure's end our DFT code searched for a lower electronic state, with the net spin free. The atoms were held in that search, so it can miss a state that is lower only once they have moved. For the states that count it found none more than 0.03 eV lower.", "At a charge of −1 the defect was also relaxed from the structure and spin that it has in DD-RSH-CAM, which gave the state that counts, whose gain on relaxing is from there. Last, this hybrid relaxed the defect straight from each supplied structure. At +3 that gave the state that counts, whose gain on relaxing is from there.", "With r²SCAN, VASP also relaxed the states that are stable or nearly so in a larger supercell, of 252 atoms whose images lie 14.5 Å apart, and corrected them likewise. That changed their energies by −0.22 eV at +3, −0.17 eV at +2, +0.17 eV at +1, +0.05 eV at 0 and +0.01 eV at −1. HSE06 wasn't run in that cell, and its energies at those charges are given the same changes. Any other charge takes the change of the nearest one that was repeated without a trapped carrier. Where its own hole is spread and not trapped, that state takes the change of the one without it.", "As the Fermi level rises through the gap, the defect's charge seems to go from +3 to +2, then +1, then 0, then −1. (+3/+2) isn't settled, and came out 0.67 eV above the valence-band top and 6.58 eV below the conduction-band bottom. (+2/+1) isn't settled, and came out 1.56 eV above the valence-band top and 5.69 eV below the conduction-band bottom. (+1/0) isn't settled, and came out 1.57 eV above the valence-band top and 5.67 eV below the conduction-band bottom. (0/−1) lies 1.71 eV above the valence-band top and 5.54 eV below the conduction-band bottom.", "Counting from the valence-band top, the study from r²SCAN's energies, in the same gap, has (+3/+2) at 0.54 eV; (+2/0) unsettled at 1.15 eV; (0/−1) at 2.22 eV. That study's energy at a charge of 0 isn't plain r²SCAN's, whose self-interaction tends to spread a carrier. The trapped hole's energy is taken from its orbital, as calculated in the same structure without that carrier. Not all of that study's levels are settled.", "At a charge of −1, it has 4 O at 1.99 Å, where Si had 4 O at 1.62 Å. At a charge of 0, with one unpaired electron and 86% of the atoms' spin on two O, it has 4 O at 2.02 to 2.09 Å, where Si had 4 O at 1.62 Å, and lies 0.6 Å off the site, and one O atom has moved 0.9 Å away from the defect's site. At a charge of +1, it has 4 O at 2.01 to 2.36 Å, where Si had 4 O at 1.62 Å, and lies 0.7 Å off the site, and one O atom has moved 1.3 Å away from the defect's site, and two O have formed a bond of 1.43 Å. At a charge of +2, with one unpaired electron and 90% of the atoms' spin on two O, it has 5 O at 2.02 to 2.39 Å, where Si had 4 O at 1.62 Å (of which 1 O is now 2.60 Å away), and lies 1.3 Å off the site, and one O atom has moved 1.2 Å off its site, and two O have formed a bond of 1.31 Å. At a charge of +3, with two unpaired electrons and 89% of the atoms' spin on two O, it has 4 O at 2.03 to 2.22 Å, where Si had 4 O at 1.62 Å (of which 2 O are now 2.75 Å away), and lies 1.6 Å off the site, and one O atom has moved 1.0 Å off its site, and two O have formed a bond of 1.19 Å.", "The defect's own relaxation in HSE06 gained 0.42 eV at +3, 0.06 eV at +2, 0.08 eV at +1, 0.02 eV at 0 and 0.02 eV at −1. With self-interaction taken out, the study in r²SCAN traps a hole 2.22 eV from the valence-band top, at a charge of 0. Methods can differ by half an eV or more on such a carrier, even on one structure.", "At a charge of 0 the defect can capture an electron from the conduction-band bottom, which frees 5.54 eV. The atoms then move, by 7.8 amu^½ Å in mass-weighted distance, and give 1.65 eV to phonons, so the emission peaks at 3.88 eV. Of that relaxation, 0.30 eV is the correction for the cell's size, mostly for the ions' polarisation beyond it. The motion and its forces are only those within the cell. By the forces that set off that motion, the phonons' mean energy is 89 meV. That makes the band 0.90 eV wide at half its height in the cold, and 0.93 eV at 300 K. The two states' parabolas cross 2.3 eV up, which is the classical barrier to capture without light. Any error in HSE06's gap passes into these energies. Stiff modes rule the phonons' mean energy, and far softer ones the atoms' motion, so that Huang–Rhys factor can't be trusted. This hybrid's light, as it's calculated here, wasn't checked against measurement.", "HSE06 often makes so wide a gap too narrow, by a few tenths of an eV or, in the widest, by over 2 eV, so levels may lie further from one edge or both than is given, and one just inside the true gap may be missed.", "The search can miss holes that are trapped on separate anions, and the hybrid was given a further start for them only where its notes say so, on one choice of atoms. So a state with several holes may lie lower than any here, by some tenths of an eV or more, which would move or add levels on the valence band's side.", "This Y has no valence electron left to give once the defect's charge is −1, so at +1 the further holes are on the host's atoms."], "on DD-RSH-CAM": ["Our DFT code then relaxed the perfect cell and eight of the defect's structures in DD-RSH-CAM, on the same lattice. The perfect cell's atoms moved by up to 0.01 Å, which gained 0.30 eV, and the defect's structures were given the same moves beforehand. The valence-band top and the gap of 8.89 eV are DD-RSH-CAM's by our DFT code for the crystal's own cell, whose atoms were relaxed likewise, but on a k-mesh and with its symmetry kept. That narrowed the gap by 0.03 eV. DD-RSH-CAM's share of exact exchange falls from 100% at short range to 27% at long range, which is the inverse of the crystal's electronic permittivity, and is half way between at 0.3 Å. Where a band edge is made of d levels whose shell isn't full, DD-RSH-CAM's gap can be far too wide: by 1 to 3 eV in the monoxides from MnO to NiO (Liu et al., 2020, J. Phys.: Condens. Matter 32, 015502). In our tests it is 0.7 eV too wide in TiO₂, whose shell is empty, and in LiCoO₂, whose cobalt has no moment, it is 6.5 eV where HSE06 gives 4.2.", "The study in r²SCAN has these doubts. At a charge of +3 the last hole lies on the host, is repelled by the defect, and is bound by less than the valence-band top moves from r²SCAN to HSE06, so that charge isn't counted. The closed shell at a charge of +1 came out unstable beside a stable open one, from whose structure it may not have been started. So a lower form or spin of it may have been missed, and its energy and levels aren't settled. By this method a hole also traps itself in the perfect crystal, by 0.36 eV, so no more than the rest of its depth binds it to the defect. Whether a charge more positive than +2 is stable isn't known, since that turns on an energy that this method can't give. The hybrid started only from what was supplied, and from that study's structures and what those became in the other hybrid, so a level beside a charge of +1 isn't settled here either.", "A charge of +3 isn't counted, since in r²SCAN the last carrier at +3 lies on the host, and is repelled by the defect.", "At each structure's end our DFT code searched for a lower electronic state, with the net spin free. The atoms were held in that search, so it can miss a state that is lower only once they have moved. For the states that count it found none more than 0.03 eV lower.", "At a charge of −1 the defect was also relaxed from the structure and spin that it has in HSE06, which gave no clearly lower state that it holds tightly. Last, this hybrid relaxed the defect straight from each supplied structure. At +3 that gave the state that counts, whose gain on relaxing is from there.", "With r²SCAN, VASP also relaxed the states that are stable or nearly so in a larger supercell, of 252 atoms whose images lie 14.5 Å apart, and corrected them likewise. That changed their energies by −0.22 eV at +3, −0.17 eV at +2, +0.17 eV at +1, +0.05 eV at 0 and +0.01 eV at −1. DD-RSH-CAM wasn't run in that cell, and its energies at those charges are given the same changes. Any other charge takes the change of the nearest one that was repeated without a trapped carrier. Where its own hole is spread and not trapped, that state takes the change of the one without it.", "As the Fermi level rises through the gap, the defect's charge seems to go from +3 to +2, then 0, then −1. (+3/+2) isn't settled, and came out 1.53 eV above the valence-band top and 7.36 eV below the conduction-band bottom. (+2/0) isn't settled, and came out 2.58 eV above the valence-band top and 6.31 eV below the conduction-band bottom. It takes more than one electron at once, but there the charge +1 lies 0.04 eV higher, so near that a negative U isn't shown. (0/−1) lies 2.67 eV above the valence-band top and 6.22 eV below the conduction-band bottom.", "Counting from the valence-band top, the study from r²SCAN's energies, in HSE06's gap of 7.2 eV, has (+3/+2) at 0.54 eV; (+2/0) unsettled at 1.15 eV; (0/−1) at 2.22 eV. That puts (+3/+2) 6.71 eV and (0/−1) 5.03 eV below HSE06's conduction-band bottom. That study's energy at a charge of 0 isn't plain r²SCAN's, whose self-interaction tends to spread a carrier. The trapped hole's energy is taken from its orbital, as calculated in the same structure without that carrier. Not all of that study's levels are settled.", "At a charge of −1, it has 4 O at 2.00 Å, where Si had 4 O at 1.61 Å. At a charge of 0, with one unpaired electron and 88% of the atoms' spin on two O, it has 4 O at 2.01 to 2.09 Å, where Si had 4 O at 1.61 Å, and lies 0.5 Å off the site, and one O atom has moved 0.9 Å away from the defect's site. At a charge of +2, with one unpaired electron and 93% of the atoms' spin on two O, it has 5 O at 2.01 to 2.38 Å, where Si had 4 O at 1.61 Å (of which 1 O is now 2.61 Å away), and lies 1.4 Å off the site, and one O atom has moved 1.3 Å off its site, and two O have formed a bond of 1.29 Å. At a charge of +3, with two unpaired electrons and 85% of the atoms' spin on three O, it has 6 O at 2.00 to 2.38 Å, where Si had 4 O at 1.61 Å (of which 1 O is now 2.55 Å away), and lies 1.5 Å off the site, and one O atom has moved 1.3 Å off its site, and two O have formed a bond of 1.28 Å.", "The defect's own relaxation in DD-RSH-CAM gained 0.37 eV at +3, 0.12 eV at +2, 0.15 eV at +1, 0.05 eV at 0 and 0.20 eV at −1. With self-interaction taken out, the study in r²SCAN traps a hole 2.22 eV from the valence-band top, at a charge of 0. Methods can differ by half an eV or more on such a carrier, even on one structure.", "At a charge of 0 the defect can capture an electron from the conduction-band bottom, which frees 6.22 eV. The atoms then move, by 7.5 amu^½ Å in mass-weighted distance, and give 1.80 eV to phonons, so the emission peaks at 4.42 eV. Of that relaxation, 0.30 eV is the correction for the cell's size, mostly for the ions' polarisation beyond it. The motion and its forces are only those within the cell. By the forces that set off that motion, the phonons' mean energy is 87 meV. That makes the band 0.93 eV wide at half its height in the cold, and 0.97 eV at 300 K. The two states' parabolas cross 2.7 eV up, which is the classical barrier to capture without light. Any error in DD-RSH-CAM's gap passes into these energies. Stiff modes rule the phonons' mean energy, and far softer ones the atoms' motion, so that Huang–Rhys factor can't be trusted. This hybrid's light, as it's calculated here, wasn't checked against measurement.", "The search can miss holes that are trapped on separate anions, and the hybrid was given a further start for them only where its notes say so, on one choice of atoms. So a state with several holes may lie lower than any here, by some tenths of an eV or more, which would move or add levels on the valence band's side.", "At a charge of +2, some of the holes are in a bond between the host's own O atoms. In DD-RSH-CAM the lowest such bond that we found in the perfect crystal, calculated likewise, has its own level (+2/0) 0.98 eV above the valence-band top."]}, "run_times": ["HSE06 single point, with a search for lower states, in our DFT code, 2 runs (96 atoms): 294 to 1,810 s each on 8 vCPUs (AMD EPYC, Intel Xeon).", "HSE06 relaxation, with a search for lower states, in our DFT code, 8 runs (96 atoms): 587 to 3,132 s each on 8 vCPUs (AMD EPYC, Intel Xeon).", "HSE06 band edges of the host in our DFT code (12 atoms): 18 s on 16 vCPUs (AMD EPYC).", "HSE06 relaxation of the host's own cell in our DFT code (12 atoms): 39 s on 8 vCPUs (AMD EPYC).", "HSE06 band edges of the host in our DFT code (12 atoms): 88 s on 8 vCPUs (Intel Xeon).", "DD-RSH-CAM single point, with a search for lower states, in our DFT code, 2 runs (96 atoms): 966 to 2,568 s each on 8 vCPUs (Intel Xeon).", "DD-RSH-CAM relaxation, with a search for lower states, in our DFT code, 8 runs (96 atoms): 1,277 to 7,620 s each on 8 vCPUs (AMD EPYC, Intel Xeon).", "DD-RSH-CAM band edges of the host in our DFT code (12 atoms): 33 s on 16 vCPUs (AMD EPYC).", "DD-RSH-CAM relaxation of the host's own cell in our DFT code (12 atoms): 637 s on 8 vCPUs (Intel Xeon).", "DD-RSH-CAM band edges of the host in our DFT code (12 atoms): 148 s on 8 vCPUs (Intel Xeon).", "HSE06 relaxation, with a search for lower states, in our DFT code (96 atoms): 110 s on one H100.", "DD-RSH-CAM relaxation, with a search for lower states, in our DFT code (96 atoms): 89 s on one H100.", "HSE06 single point of a reference in our DFT code, 2 runs (2 atoms): 11 to 32 s each on 8 vCPUs (AMD EPYC).", "r²SCAN single point, with a search for lower states, in our DFT code, 5 runs (96 atoms): 62 to 246 s each on 8 vCPUs (AMD EPYC, Intel Xeon).", "r²SCAN single point of a reference in our DFT code, 2 runs (2 atoms): 3 to 11 s each on 8 vCPUs (AMD EPYC, Intel Xeon)."]}